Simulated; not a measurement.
{"formula": "HfZr2Ni3PdAs4", "space_group": "Pm", "property": "electric field gradients and quadrupole couplings", "method": {"name": "r²SCAN", "program": "our DFT code", "known_error": "In our tests on 74 crystals, 83 quadrupole couplings of various elements lay typically 10% from the measured ones, and within 25% four times in five, though small ones can be far off."}, "notes": ["The gradients are for atoms at rest. Vzz is the tensor's principal value of largest size. A coupling is the size of eQVzz/h, for the isotope's tabulated quadrupole moment Q (Stone, IAEA, INDC(NDS)-0833, 2021). A site's number counts its element's sites in the structure's order.", "Spin–orbit coupling is left out, which can move the gradients at and beside Hf. In our tests it moved some heavy elements' by next to nothing, and Bi's in Bi₂Se₃ by over half."], "caution": "Some of these results are doubtful; see the notes after them.", "structure": {"cell": {"a": 6.548, "b": 3.824, "c": 7.317, "beta": 90.16}, "sites": [["Hf", "1a", 0, 0, 0], ["Zr", "1b", 0.058, 0.5, 0.3817], ["Zr", "1b", 0.5456, 0.5, 0.5102], ["Ni", "1a", 0.3632, 0, 0.2522], ["Ni", "1a", 0.9046, 0, 0.6353], ["Ni", "1b", 0.1498, 0.5, 0.7536], ["Pd", "1b", 0.6691, 0.5, 0.1205], ["As", "1a", 0.2704, 0, 0.5904], ["As", "1a", 0.7648, 0, 0.3272], ["As", "1b", 0.2853, 0.5, 0.0624], ["As", "1b", 0.7787, 0.5, 0.7989]], "relaxed_in": "r²SCAN", "starting_structure": "a calculated one from the Open Quantum Materials Database"}, "values": {"sites": {"Hf": {"Vzz_1e21_V_per_m2": 14.4, "asymmetry": 0.88, "isotope": "177Hf", "quadrupole_coupling_size_MHz": 1176, "highest_NQR_line_MHz": 231}, "Zr1": {"Vzz_1e21_V_per_m2": -2.76, "asymmetry": 0.13, "isotope": "91Zr", "quadrupole_coupling_size_MHz": 11.8, "highest_NQR_line_MHz": 3.52}, "Zr2": {"Vzz_1e21_V_per_m2": -2.39, "asymmetry": 0.78, "isotope": "91Zr", "quadrupole_coupling_size_MHz": 10.2, "highest_NQR_line_MHz": 2.79}, "Ni1": {"Vzz_1e21_V_per_m2": 2.23, "asymmetry": 0.28, "isotope": "61Ni", "quadrupole_coupling_size_MHz": 8.75, "highest_NQR_line_MHz": 4.43}, "Ni2": {"Vzz_1e21_V_per_m2": 3.83, "asymmetry": 0.02, "isotope": "61Ni", "quadrupole_coupling_size_MHz": 15.0, "highest_NQR_line_MHz": 7.51}, "Ni3": {"Vzz_1e21_V_per_m2": -2.3, "asymmetry": 0.11, "isotope": "61Ni", "quadrupole_coupling_size_MHz": 8.99, "highest_NQR_line_MHz": 4.5}, "Pd": {"Vzz_1e21_V_per_m2": null}, "As1": {"Vzz_1e21_V_per_m2": 11.8, "asymmetry": 0.11, "Vzz_axis": "towards a neighbouring Ni", "isotope": "75As", "quadrupole_coupling_size_MHz": 88.4, "highest_NQR_line_MHz": 44.3}, "As2": {"Vzz_1e21_V_per_m2": 7.78, "asymmetry": 0.04, "Vzz_axis": "towards a neighbouring Ni", "isotope": "75As", "quadrupole_coupling_size_MHz": 58.5, "highest_NQR_line_MHz": 29.3}, "As3": {"Vzz_1e21_V_per_m2": -2.28, "asymmetry": 0.82, "Vzz_axis": "along b", "isotope": "75As", "quadrupole_coupling_size_MHz": 17.1, "highest_NQR_line_MHz": 9.47}, "As4": {"Vzz_1e21_V_per_m2": -12.6, "asymmetry": 0.76, "Vzz_axis": "towards a neighbouring Zr", "isotope": "75As", "quadrupole_coupling_size_MHz": 94.7, "highest_NQR_line_MHz": 51.8}}}, "ground_state": {"method": "r²SCAN", "program": "our DFT code", "energy_above_hull_meV_per_atom": 38, "magnetic_order": "none"}, "notes_on_the_results": {"notes": ["In 10²¹ V/m², Vzz comes out as −4.41 (asymmetry 0.62) at Pd. That isn't given as a value, since it's what is left of large parts that cancel, on which our codes have disagreed.", "By Löwdin's projections, As1's p orbital along the axis of Vzz holds 1.23 electrons, and the two across it 1.33 each on average; As2's p orbital along the axis of Vzz holds 1.28 electrons, and the two across it 1.31 each on average; As4's p orbital along the axis of Vzz holds 1.35 electrons, and the two across it 1.25 each on average. These counts move charge from anions to cations, so they compare only between sites with like neighbours, and to about 0.03 electron. In our tests an imbalance of under 0.2 electron followed the gradient poorly.", "The gradient at Ni1, Ni2 and Ni3 is less sure than the known error says. In our repeats of gradients over 0.3 × 10²¹ V/m² that passed our other checks, our DFT code's and VASP's sizes differed by over a quarter at 17 of 48 sites of Ni and 12 of 44 of Ir, against 4% of all others.", "At Hf, Zr1, Zr2, Ni1, Ni2 and Ni3, a coarser mesh of k-points may change the gradient by up to a quarter, or by 0.04 × 10²¹ V/m² where it is small.", "Where the asymmetry is near 1, Vzz's sign and axis say little."]}, "run_times": {"this_property": ["Our DFT code, r²SCAN single point with electric field gradients, 2 runs (11 atoms): 29 s (480 k-points) and 56 s (1,008 k-points) on 16 vCPUs (AMD EPYC).", "Our DFT code, r²SCAN single point (11 atoms, 480 k-points): 49 s on 16 vCPUs (AMD EPYC).", "Together these used 36 vCPU-minutes."]}}